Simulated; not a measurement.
{"formula": "Cr9FeB6", "space_group": "I4/m", "property": "altermagnetism and spin splitting", "method": {"name": "r²SCAN", "program": "dft", "known_error": "Its classing of a given order agreed with a second analysis for all 137 antiferromagnets in our tests, so it is as sure as the calculated order and structure."}, "notes": ["The remaining notes are on the crystal's structure and ground state.", "r²SCAN puts the magnetic metals Cr, Fe and Co too low in energy beside many of their compounds, so one that has been made can seem unstable, most of all where that element is among its competing phases.", "r²SCAN can give a metal moments that are too large, or that the real one lacks, and can choose the wrong order."], "values": {"is_altermagnet": false, "largest_spin_moment_within_a_sphere_μB": 1.99}, "structure": {"cell": {"a": 5.4, "c": 9.994}, "sites": [["Cr", "2a", 0, 0, 0], ["Cr", "16i", 0.1719, 0.3262, 0.1464], ["Fe", "2b", 0, 0, 0.5], ["B", "4e", 0, 0, 0.248], ["B", "8h", 0.1199, 0.6154, 0]], "relaxed_in": "r²SCAN", "starting_structure": "a calculated one from the Materials Project"}, "ground_state": {"method": "r²SCAN", "program": "dft", "energy_above_hull_meV_per_atom": 42, "magnetic_order": "antiferromagnetic"}, "notes_on_the_results": {"notes": ["In the calculated order, spins are opposed in all of the Cr2–Cr2 pairs at 2.38 Å and in all of the Cr1–Cr2 pairs at 2.47 Å. An element's sites are numbered as they come in the structure. The real crystal's pattern can be another.", "It isn't an altermagnet, since a translation takes one spin's atoms to the other's, which makes the two spins' bands the same at every k-point. None of the orders that were searched is one."]}}